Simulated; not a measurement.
{"formula": "ZrPt9Al2", "space_group": "P4/mmm", "property": "orbital make-up of the electronic states", "method": {"name": "r²SCAN, with Löwdin's projections of the states", "program": "our DFT code", "known_error": "In our tests on 61 crystals, our DFT code and VASP agreed within 0.05 eV on a centre and 1 point on a share nine times in ten, but another choice of orbitals often changes a share by 10 to 60% of itself, and typically moves a centre by 0.1 eV, or by 0.3 for an early metal's d and 0.7 for a metal's p."}, "notes": ["Our DFT code projects the states on free atoms' orbitals, made orthogonal by Löwdin's method, and our own script averages over energy, so counts and shares are approximate.", "A shell's centre is the mean energy of the middle 80% of its filled states, over all its element's atoms, and its marks are the means around their 10% and 90% points. Its count includes its share of the bonds, so a formally empty shell has one too.", "Energies are from the Fermi level, and states are counted down to −12 eV, or −17 for Zr 4d and Al 3p. A shell may have gaps between its marks, so its centre is a mean and needn't be a level. Weight in a distant band can pull a mark far out, and the centre too.", "Densities of states are of both spins, and are converged to about 5%, except beside narrow peaks and in dips. Those at the Fermi level are averaged over about 0.1 eV, so beside a steep edge they take in its tail.", "The rest of the states lies in shells that aren't named, such as most elements' outer s, or in no orbital, as between the atoms. Most metals' empty p shells aren't projected on, so their neighbours' counts and shares take in part of that weight.", "These states are calculated without spin–orbit coupling, which would split Pt 5d."], "values": {"filled_shells": {"Zr 4d": {"electrons_per_atom": 2.9, "centre_eV": -3.74, "lower_mark_eV": -6.4, "upper_mark_eV": -1.0}, "Pt 5d": {"electrons_per_atom": 8.9, "centre_eV": -3.61, "lower_mark_eV": -6.1, "upper_mark_eV": -1.2}, "Al 3p": {"electrons_per_atom": 2.1, "centre_eV": -5.04, "lower_mark_eV": -8.0, "upper_mark_eV": -1.6}}, "states_at_the_fermi_level_per_eV_per_atom": 0.55, "mean_states_per_eV_per_atom_in_ranges_from_the_fermi_level": {"−1.5 to 0 eV": 0.74, "−0.3 to 0 eV": 0.63, "0 to 0.3 eV": 0.39, "0 to 1.5 eV": 0.24}, "shares_at_the_fermi_level_percent": {"Pt 5d": 89, "Zr 4d": 3, "Al 3p": 2, "the rest": 7}, "states_at_the_fermi_level_per_eV_per_atom_of_its_element": {"Zr 4d": 0.17, "Pt 5d": 0.65, "Al 3p": 0.056}}, "structure": {"cell": {"a": 3.945, "c": 11.753}, "sites": [["Zr", "1a", 0, 0, 0], ["Pt", "1c", 0.5, 0.5, 0], ["Pt", "2e", 0, 0.5, 0.5], ["Pt", "2h", 0.5, 0.5, 0.3368], ["Pt", "4i", 0, 0.5, 0.173], ["Al", "2g", 0, 0, 0.3403]], "relaxed_in": "r²SCAN", "starting_structure": "a calculated one from the Alexandria database"}, "ground_state": {"method": "r²SCAN", "program": "our DFT code", "energy_above_hull_meV_per_atom": 3, "magnetic_order": "none"}, "notes_on_the_results": {"notes": ["Within 1.5 eV of the Fermi level the density of states, per eV and atom and averaged over about 0.1 eV, is highest (1.05) at −1.15 eV. Within 1.5 eV of the Fermi level it is lowest (0.065) at +0.75 eV."]}, "run_times": {"this_property": ["Our DFT code, r²SCAN single point with density of states (12 atoms, 243 k-points, 1,734-point k-mesh for the density of states): 20 s on 16 vCPUs (AMD EPYC)."]}}